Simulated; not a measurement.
{"formula": "Rb3PuF6", "space_group": "C2", "property": "Bader charges", "method": {"name": "r²SCAN+U (U = 1 eV on Pu), with Bader's analysis of the density", "program": "our DFT code", "known_error": "In our tests on over 100 crystals, our DFT code's and VASP's mean charges of an element differed by 0.01 e in the median, and by about 0.3 e at most, in perchlorates, where our DFT code's match a calculation with all the electrons."}, "notes": ["A Bader charge is not an oxidation state: in a salt it's usually smaller, and in an alloy it also counts how the atoms share the space.", "Our own script averages the atoms' charges, and gives any maximum of the density on a bond between two like atoms of a non-metal or metalloid to those atoms.", "The values leave out spin–orbit coupling.", "The remaining notes are on the crystal's structure and ground state.", "With spin–orbit coupling a gap in r²SCAN+U is usually too narrow, so it needn't be nearer the real one than the gap without.", "r²SCAN+U can choose the wrong magnetic order, or give one to a crystal that really has none."], "caution": "The crystal's structure or ground state is in some doubt; see the notes after the results.", "values": {"mean_charges_e": {"Rb": 0.91, "Pu": 2.27, "F": -0.83}, "mean_basin_volumes_Å3": {"Rb": 27.7, "Pu": 19.6, "F": 19.0}}, "structure": {"cell": {"a": 11.655, "b": 6.769, "c": 6.821, "beta": 125.26}, "sites": [["Rb", "2a", 0, 0, 0], ["Rb", "4c", 0.249, 0.9785, 0.7273], ["Pu", "2b", 0, 0.5044, 0.5], ["F", "4c", 0.0719, 0.2628, 0.3616], ["F", "4c", 0.0751, 0.7204, 0.3397], ["F", "4c", 0.2206, 0.5719, 0.8458]], "relaxed_in": "r²SCAN+U (U = 1 eV on Pu)", "starting_structure": "a calculated one from the Alexandria database"}, "ground_state": {"method": "r²SCAN+U", "program": "our DFT code", "energy_above_hull_meV_per_atom": 37, "magnetic_order": "ferromagnetic", "kind_of_order_is_decided_in_this_method": false}, "notes_on_the_results": {"notes": ["The remaining notes are on the crystal's structure and ground state.", "Another structure of this formula, one from Alexandria in space group P2_1/c, lies 5 meV per atom below the crystal.", "The ground state's moments on plutonium are the spins alone, without the orbital moments that spin–orbit coupling brings. The real moments on plutonium, and their order, may be quite different, or they may vanish.", "The magnetic order is undecided, since the lowest states are too close to rank with confidence.", "The gap depends on the order: in r²SCAN+U and on the same k-points, another state, with opposed spins and no net moment, has a gap that is 0.06 eV wider."]}, "run_times": {"this_property": ["Our DFT code, r²SCAN+U single point with Bader charges (10 atoms, 192 k-points, spin-polarised): 25 s on 16 vCPUs (AMD EPYC)."]}}